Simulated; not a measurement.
{"formula": "CsAcGeO4", "space_group": "P2_1/m", "property": "effective masses", "method": {"name": "r²SCAN without spin–orbit coupling or phonons, as the bare bands' conductivity masses, averaged over each edge's carriers at 300 K", "program": "The DFT code and BoltzTraP2 26.3.1"}, "notes": ["A carrier's mass is the harmonic mean over directions.", "The distance to the next band is the least at one k-point, among the states within 0.1 eV of the edge.", "Values are capped at 50 mₑ. A heavier mass is only rough, and the interpolation's noise can make it far too light.", "Coordinates of k are in the reciprocal axes of the conventional cell.", "The remaining notes are on the crystal's structure and ground state.", "The gap in r²SCAN is typically 20 to 30% too narrow, by our tests."], "caution": "Some of these results are doubtful; see the notes after them.", "structure": {"cell": {"a": 6.216, "b": 5.932, "c": 8.124, "beta": 105.91}, "sites": [["Cs", "2e", 0.2093, 0.25, 0.4316], ["Ac", "2e", 0.2673, 0.25, 0.9457], ["Ge", "2e", 0.7341, 0.25, 0.8348], ["O", "2e", 0.9095, 0.25, 0.6996], ["O", "2e", 0.9126, 0.25, 0.047], ["O", "4f", 0.4496, 0.5185, 0.1816]], "relaxed_in": "r²SCAN", "starting_structure": "a calculated one from the Alexandria database"}, "values": {"electron_mass_mₑ": 0.42, "electron_masses_by_direction_mₑ": {"at 8° from the normal to the ab plane": 0.43, "across that direction": 0.41}, "electron_density_of_states_mass_mₑ": 0.41, "effective_density_of_conduction_states_at_300_K_per_cm3": 6.7e+18, "conduction_bottom_at": "Γ", "distance_to_the_next_conduction_band_eV": 1.46, "hole_mass_mₑ": 3.2, "hole_masses_by_direction_mₑ": {"along b": 1.2, "along a": 8.7, "normal to the ab plane": "over 50"}, "hole_density_of_states_mass_mₑ": 5.8, "effective_density_of_valence_states_at_300_K_per_cm3": 3.5e+20, "valence_top_at": "zone-boundary point k = (0, 0, 0.5)", "distance_to_the_next_valence_band_eV": 0.06}, "ground_state": {"method": "r²SCAN", "program": "dft", "energy_above_hull_meV_per_atom": 34, "magnetic_order": "none"}, "notes_on_the_results": {"notes": ["The valence band comes within 0.02 eV of its top at Γ too.", "Holes, whose edge lies at the zone-boundary point k = (0, 0, 0.5): 1.22 mₑ along b, 8.72 along a and 160 normal to the ab plane, with a harmonic mean of 3.18. Their band comes within 0.02 eV of that edge at Γ, where the gap counts as direct. Their density-of-states mass, with all bands and valleys, is 5.75 mₑ. At the edge's own wavevector, the next band lies 0.26 eV lower. Among the states within 0.1 eV of the edge, that vertical distance falls to about 0.06 eV."], "on_the_method": {"known_error": "We have no test on bands as narrow as its holes', whose masses depend strongly on the functional, and whose real carriers often hop as small polarons, while in our tests the electrons' masses of 12 semiconductors were 8% off HSE06's."}}, "run_times": {"this_property": ["r²SCAN single point with band energies, 5 runs (14 atoms, 36 k-points): from 13 s (bands at 253 k-points) to 40 s (bands at 320 k-points) on 16 vCPUs, summing to 1.9 min.", "r²SCAN single point with band energies (14 atoms, 36 k-points, bands at 42 k-points): 51 s on 4 vCPUs (Intel Xeon).", "BoltzTraP2, band interpolation and Boltzmann transport (14 atoms, 7 bands, 605 irreducible k-points): 27 s on 4 vCPUs (Intel Xeon).", "Together these used 36 vCPU-minutes."]}}